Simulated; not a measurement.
{"formula": "LiTl(SeO4)2", "space_group": "C2/m", "property": "relaxed structure and formation energy", "method": {"name": "r²SCAN", "program": "our DFT code", "known_error": "On oxides and halides in our tests, it missed measured formation enthalpies by 0.07 eV per atom and volumes by 1% on average. Its competing phases and elements may have used any of our builds. Put on one zero, their energies agreed within 0.13 meV per atom in nine of ten, but about one magnetic run in fifty ended in another state."}, "notes": ["A learned potential took the relaxation's first steps, and DFT finished it. No distortion of lower symmetry was looked for, except any that an order of spins or orbitals brings, so the crystal may be unstable against one.", "The values with spin–orbit coupling rest on a further run, with no atom moved. All the others leave it out. In our tests on six compounds, our DFT code and VASP differed by 0.01 eV per atom on average in the coupling's effect on the formation energy.", "The hull is built from a list of measured and predicted phases of these elements, in the same method. Most of those were relaxed by a learned potential and then loosely by DFT, which in a few left the potential's cell as it was.", "Without spin–orbit coupling, which lowers free atoms of Tl, Pb, Bi and Po, the cohesive energy is too high.", "A label such as O1 counts that element's sites, in the structure's order.", "Through its 6 O, Li shares edges with 2 Tl, and corners with 6 Se. Through its 6 O, Tl shares edges with 2 Li, and corners with 6 Se. Through its 4 O, Se shares corners with 3 Li and 3 Tl.", "The formation energy is relative to bcc Li, hcp Tl, trigonal Se and O₂ molecules.", "Our list of phases has no other structure of this formula, so none was compared.", "The gap in r²SCAN is typically 20 to 30% too narrow, by our tests."], "values": {"formation_energy_eV_per_atom": -0.94, "energy_above_hull_meV_per_atom": 0, "cohesive_energy_eV_per_atom": 3.56, "band_gap_eV": 2.05, "gap_is_direct": false, "least_direct_gap_eV": 2.11, "density_g_per_cm3": 5.17, "volume_Å3_per_atom": 13.31, "magnetic_order": "none", "formation_energy_with_spin_orbit_eV_per_atom": -0.929, "band_gap_with_spin_orbit_eV": 2.06, "least_direct_gap_with_spin_orbit_eV": 2.12, "dimensions_of_bonding": 3, "is_polar": false, "nearest_neighbours_Å": {"Se–O": 1.6, "Li–O": 1.98, "Tl–O": 2.22}, "neighbours": {"Li": "6 O (2 at 1.98 and 4 at 2.23 Å, the nearest two 180° apart) [LiO₆ octahedron, uneven bonds, angles 81 to 99°]", "Tl": "6 O (2 at 2.22 and 4 at 2.28 Å) [TlO₆ octahedron, angles 79 to 101°]", "Se": "4 O (1 at 1.60, 1 at 1.66 and 2 at 1.67 Å) [SeO₄ tetrahedron, angles 106 to 116°]", "O1": "1 Se at 1.60 Å and 1 Li at 1.98 Å", "O2": "1 Se at 1.66 Å and 1 Tl at 2.22 Å (Se–O–Tl 125°)", "O3": "1 Se at 1.67 Å, 1 Li at 2.23 Å and 1 Tl at 2.28 Å"}, "shortest_distances_of_other_pairs_Å": {"Li–Tl": 3.42}, "lowest_mixture_of_other_formulas": [{"formula": "Tl2(SeO3)2(SeO4)", "space_group": "P2_1/c", "share_of_atoms": 0.625, "formation_energy_eV_per_atom": -0.768, "structure_is_by_analogy": true}, {"formula": "Li2SeO4", "space_group": "R-3", "share_of_atoms": 0.292, "formation_energy_eV_per_atom": -1.569, "structure_is_from": "the Materials Project"}, {"formula": "O2", "space_group": "C2/m", "share_of_atoms": 0.083, "formation_energy_eV_per_atom": -0.028, "structure_is_from": "the Materials Project"}], "energy_above_that_mixture_meV_per_atom": 0}, "structure": {"cell": {"a": 8.347, "b": 5.599, "c": 6.838, "beta": 91.46}, "sites": [["Li", "2a", 0, 0, 0], ["Tl", "2c", 0, 0, 0.5], ["Se", "4i", 0.3522, 0, 0.244], ["O", "4i", 0.2343, 0, 0.0556], ["O", "4i", 0.2633, 0, 0.4592], ["O", "8j", 0.0289, 0.2601, 0.7557]], "relaxed_in": "r²SCAN", "before_relaxation": {"source": "a calculated one, made by putting other elements into a structure from the Materials Project or the Crystallography Open Database and relaxing it with the learned potential PET-OMat", "space_group": "C2/m", "cell": {"a": 8.552, "b": 5.697, "c": 7.082, "beta": 92.26}, "sites": [["Li", "2a", 0, 0, 0], ["Tl", "2c", 0, 0, 0.5], ["Se", "4i", 0.3463, 0, 0.2508], ["O", "4i", 0.2266, 0, 0.0658], ["O", "4i", 0.2602, 0, 0.4624], ["O", "8j", 0.0352, 0.2604, 0.7507]]}}, "notes_on_the_results": {"notes": ["No moments survive from a start with parallel spins.", "The band gap is indirect, from the zone-boundary point k = (1, 0, 0) to Γ. The least direct gap lies at Γ. Here k is in the reciprocal axes of the conventional cell."]}, "run_times": {"relaxation_and_ground_state": ["The learned potential PET-MAD, first guess at the structure, which DFT may not use (12 atoms): 18 s on 4 vCPUs (AMD EPYC).", "Our DFT code, r²SCAN single point, 3 runs (12 atoms): from 7 s (48 k-points) to 26 s (60 k-points, spin-polarised) on 4 vCPUs (Intel Xeon), summing to 48 s.", "Our DFT code, r²SCAN relaxation (12 atoms, 60 k-points, 6 steps): 15 s on 4 vCPUs (Intel Xeon).", "Our DFT code, r²SCAN single point with band energies (12 atoms, 60 k-points, bands at 113 k-points): 8 s on 16 vCPUs (Intel Xeon).", "Our DFT code, r²SCAN single point with band energies (12 atoms, 60 k-points, bands at 10 k-points): 13 s on 4 vCPUs (Intel Xeon).", "Our DFT code, r²SCAN+SOC single point with band energies (12 atoms, 48 k-points, bands at 11 k-points): 9 s on 16 vCPUs (Intel Xeon).", "Together these used 11 vCPU-minutes."]}}